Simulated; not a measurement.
{"formula": "BaCr2(P2O7)2", "space_group": "P-1", "property": "dielectric response", "method": {"name": "r²SCAN+U (U = 1 eV on Cr) finite displacements for the vibrations and the Born charges, by forces and Berry phases, and HSE06 perturbation theory for the electronic permittivity, at 0 K, in its magnetic order", "program": "dft", "known_error": "In our tests of this method on magnetic insulators in which HSE06 gave a value, most of them with a U, the electronic permittivity was typically 5% from the measured one (12 crystals, whose mean errors reached 10%), and the static one typically 7% (15, many measured at room temperature, whose mean errors reached 21%)."}, "notes": ["Perturbation theory here doesn't take r²SCAN with spin, so the electronic permittivity is HSE06's, on the same structure.", "The indices and the reflectance, at normal incidence, hold well below the gap and above the vibrations, and the polarisability is by Clausius and Mossotti's relation. A single permittivity is a mean over directions, and the single index and the reflectance follow from the mean electronic permittivity. The principal indices are listed lowest first, and the birefringence is their spread.", "Tensors have x along a and y in the plane of a and b, and a Born tensor is that of the atom at its site's listed position, with a row for each direction of the field. An element's sites are numbered in the structure's order.", "The listed frequencies are harmonic, at Γ and transverse, with each degenerate set given once. Stability away from Γ wasn't calculated.", "The remaining notes are on the crystal's structure and ground state.", "In our tests on oxides, the gap in r²SCAN with a U missed measured ones by 0.5 eV on average, and was about as often too wide as too narrow.", "r²SCAN+U can choose the wrong magnetic order, or give one to a crystal that really has none."], "values": {"static_permittivity": 6.67, "electronic_permittivity": 2.81, "ionic_permittivity": 3.86, "refractive_index": 1.68, "principal_refractive_indices": [1.661, 1.677, 1.694], "birefringence": 0.033, "reflectance_below_the_gap": 0.064, "electronic_polarisability_Å3_per_formula_unit": 24.9, "static_permittivity_tensor": [[7.24, 0.13, -0.45], [0.13, 6.92, -0.38], [-0.45, -0.38, 5.85]], "electronic_permittivity_tensor": [[2.82, -0.03, 0.03], [-0.03, 2.84, 0], [0.03, 0, 2.78]], "born_charges_e": [{"site": "Ba", "mean": 2.72, "tensor": [[2.78, 0.11, 0.42], [0.08, 3.06, -0.01], [0.49, 0.06, 2.34]]}, {"site": "Cr", "mean": 3.5, "tensor": [[3.56, -0.4, -0.18], [-0.2, 3.44, -0.01], [0.27, 0.07, 3.5]]}, {"site": "P1", "mean": 3.76, "tensor": [[4.41, 0.41, 0.02], [0.21, 3.35, -0.14], [-0.46, 0.42, 3.51]]}, {"site": "P2", "mean": 3.87, "tensor": [[3.09, 0.03, 0.28], [-0.25, 4.26, 0.42], [-0.64, -0.58, 4.26]]}, {"site": "O1", "mean": -1.78, "tensor": [[-2.99, -0.74, -0.37], [-0.48, -1.26, -0.07], [-0.23, -0.15, -1.09]]}, {"site": "O2", "mean": -1.75, "tensor": [[-1.35, 0.23, 0.1], [0.21, -1.31, -0.37], [0.14, -0.67, -2.59]]}, {"site": "O3", "mean": -1.74, "tensor": [[-1.87, -0.87, 0.38], [-0.84, -1.85, 0.52], [0.61, 0.7, -1.51]]}, {"site": "O4", "mean": -1.81, "tensor": [[-1.49, 0.54, -0.48], [0.56, -2.53, 0.24], [-0.43, 0.22, -1.43]]}, {"site": "O5", "mean": -1.76, "tensor": [[-2.86, 0.46, 0.18], [0.34, -1.41, 0.19], [0.32, 0.06, -1.02]]}, {"site": "O6", "mean": -1.88, "tensor": [[-1.07, 0.25, -0.11], [0.35, -3.11, -0.8], [-0.04, -0.39, -1.47]]}, {"site": "O7", "mean": -1.75, "tensor": [[-0.83, 0.04, -0.02], [0.04, -1.1, 0.03], [0.21, 0.29, -3.33]]}], "infrared_active_frequencies_cm-1": [65, 106, 127, 184, 206, 212, 240, 253, 271, 310, 340, 347, 360, 393, 422, 434, 493, 517, 554, 583, 591, 630, 768, 930, 1007, 1025, 1064, 1073, 1130, 1233], "permittivity_that_each_adds": [0.63, 0.58, 0.3, 0.02, 0.0, 0.03, 0.03, 0.02, 0.05, 0.07, 0.14, 0.14, 0.24, 0.2, 0.24, 0.02, 0.05, 0.05, 0.21, 0.03, 0.08, 0.01, 0.04, 0.15, 0.07, 0.09, 0.12, 0.13, 0.09, 0.05], "other_optical_frequencies_cm-1": [110, 129, 163, 182, 186, 216, 229, 251, 272, 301, 324, 351, 364, 413, 419, 447, 525, 528, 562, 582, 607, 637, 779, 931, 1012, 1026, 1072, 1095, 1108, 1178], "highest_polar_longitudinal_frequency_cm-1": 1291}, "structure": {"cell": {"a": 6.151, "b": 6.2, "c": 7.812, "alpha": 96.53, "beta": 101.63, "gamma": 105.53}, "sites": [["Ba", "1a", 0, 0, 0], ["Cr", "2i", 0.3746, 0.6916, 0.2263], ["P", "2i", 0.181, 0.4619, 0.805], ["P", "2i", 0.4822, 0.2471, 0.3355], ["O", "2i", 0.0685, 0.684, 0.2703], ["O", "2i", 0.2138, 0.6395, 0.9675], ["O", "2i", 0.2574, 0.6019, 0.6559], ["O", "2i", 0.3156, 0.3649, 0.2386], ["O", "2i", 0.3297, 0.3028, 0.8398], ["O", "2i", 0.4314, 0.0193, 0.2155], ["O", "2i", 0.4664, 0.2329, 0.5226]], "relaxed_in": "r²SCAN+U (U = 1 eV on Cr)", "starting_structure": "a calculated one from the Materials Project"}, "ground_state": {"method": "r²SCAN+U", "program": "dft", "energy_above_hull_meV_per_atom": 0, "magnetic_order": "antiferromagnetic"}, "notes_on_the_results": {"notes": ["Of the 3.86 that the ions add to the mean permittivity, 0.63 comes from the vibration at 65 cm⁻¹ (kinetic energy 76% Ba and 12% O) and 0.58 from that at 106 cm⁻¹ (75% Ba and 14% O). The polar vibrations' mean frequency, weighted by what each adds and taken over inverse squares, is 129 cm⁻¹.", "The lowest optical vibration's kinetic energy is 76% Ba and 12% O, and the highest one's 63% O and 37% P.", "The structure's symmetry forbids piezoelectricity.", "For comparison, the crystal was relaxed again and calculated wholly in PBEsol, with a U of 2.8 eV on Cr. Its volume there is 0.6% smaller. That gives a mean electronic permittivity of 3.19 and a static one of 7.30, with the lowest vibration at 64 cm⁻¹. That relaxation, and any run in PBEsol with phonons or Berry phases, count in this record's times, but not in its values."]}, "run_times": {"this_property": ["r²SCAN+U finite-difference Γ-point phonons with their ground state (42 atoms, 24 k-points, spin-polarised): 2.1 h on 16 vCPUs (AMD EPYC).", "r²SCAN+U single point with Berry-phase polarisation, 64 runs (42 atoms, 32 k-points, spin-polarised): 2.7 to 5.7 min each on 16 vCPUs, summing to 3.6 h.", "HSE06 single point (42 atoms, 9 k-points, spin-polarised): 37 s on 16 vCPUs (AMD EPYC).", "HSE06 DFPT permittivity and Born charges with their ground state (42 atoms, 9 k-points, spin-polarised): 21 min on 32 vCPUs (AMD EPYC).", "PBEsol+U single point, 2 runs (42 atoms, spin-polarised): 14 s (24 k-points) and 86 s (72 k-points) on 16 vCPUs.", "PBEsol+U relaxation (42 atoms, 24 k-points, spin-polarised, 6 steps): 27 s on 16 vCPUs (Intel Xeon).", "PBEsol+U single point with band energies, 2 runs (42 atoms, 72 k-points, spin-polarised): 46 s (bands at 9 k-points) and 70 s (bands at 78 k-points) on 16 vCPUs.", "PBEsol+U DFPT Γ-point phonons, permittivity and Born charges with their ground state (42 atoms, 24 k-points, spin-polarised): 1.9 h on 16 vCPUs (AMD EPYC).", "Together these used 134 vCPU-hours."]}}